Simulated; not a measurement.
{"material": "Na(110) on Pd₂Si(10−11) (Fe₂P structure)", "family": "metal films on silicides and a germanide", "design": {"metal": "Na(110)", "substrate": "Pd2Si(10-11)"}, "interface": "Na(110) on Pd₂Si(10−11) (Fe₂P structure)", "metal_structure": "bcc", "model": "A clean film on a clean face, at 0 K. It is strained to a common cell with at least six of its atoms to a layer, and never to a smaller one or a multiple of that, even where the two lattices match, so it usually meets the face at many different sites. The work of adhesion is the work to part them, or twice the metal's surface energy if that is less. The contact angle follows from it by the Young–Dupré equation.", "method": "r²SCAN+rVV10 with PAW at 450 eV, in the DFT code. The learned potential PET-MAD searched for the face's reconstruction and the film's placing, and DFT relaxed the lowest that it found, with the ceramic's lower half held and the film's outer layers rigid. There is no dipole correction. Each material's crystal and surface energy, and an insulator's band edges, were calculated once beforehand, and aren't among this design's timed runs.", "check_against_measurements": {"summary": "No measurement of wetting was found for these crystals, so the values are unchecked. On insulating oxides and halides, the same method's changes were 0.73 J/m² off, against 0.84 for predicting none.", "properties": {}}, "caution": "Some of these results are doubtful; see the notes after them.", "work_of_adhesion_J_per_m2": 0.53, "work_to_part_J_per_m2": 1.53, "work_to_part_before_sides_relax_J_per_m2": 1.68, "work_to_part_by_PET_MAD_J_per_m2": 1.35, "given_back_as_sides_relax_J_per_m2": {"film": 0.12, "ceramic": 0.03}, "contact_angle_degrees": 0, "metal_surface_energy_J_per_m2": 0.26, "ceramic_surface_energy_mean_of_both_faces_J_per_m2": 1.93, "first_layer_above_highest_ceramic_atom_angstrom": 1.64, "first_layer_to_nearest_ceramic_atom": {"Na–Pd": {"least_angstrom": 2.79, "mean_angstrom": 2.95, "film_atoms": 10, "film_atoms_near_the_least": 10, "near_means_within_angstrom": 0.35}, "Na–Si": {"least_angstrom": 2.9, "mean_angstrom": 3.05, "film_atoms": 10, "film_atoms_near_the_least": 9, "near_means_within_angstrom": 0.35}}, "in_the_top_angstrom_of_a_cell_of_the_bare_face": "2 Pd and 2 Si", "area_angstrom2": 127.7, "film_principal_strains": [0.0128, 0.0063], "angle_as_laid_between_film_shortest_in_plane_bond_and_face_shortest_repeat_degrees": 45.6, "k_mesh": [4, 2, 1], "crystals": ["Pd₂Si is indexed in P-62m, with a = 6.460 Å, c = 3.479 Å, as DFT relaxed it. It started from the Crystallography Open Database's entry 9017376, which PET-MAD relaxed first."], "structure_relaxed_by_PET_MAD": {"cell_angstrom": [[-4.493, 5.801, 0.0], [-13.025, -11.601, 0.0], [0.0, 0.0, 30.11]], "elements": ["Pd", "Pd", "Pd", "Pd", "Pd", "Pd", "Pd", "Pd", "Pd", "Si", "Si", "Si", "Pd", "Pd", "Pd", "Si", "Si", "Si", "Si", "Si", "Si", "Pd", "Pd", "Pd", "Pd", "Pd", "Pd", "Pd", "Pd", "Pd", "Pd", "Pd", "Pd", "Pd", "Pd", "Pd", "Si", "Si", "Si", "Pd", "Pd", "Pd", "Si", "Si", "Si", "Si", "Si", "Si", "Pd", "Pd", "Pd", "Pd", "Pd", "Pd", "Pd", "Pd", "Pd", "Pd", "Pd", "Pd", "Pd", "Pd", "Pd", "Si", "Si", "Si", "Pd", "Pd", "Pd", "Si", "Si", "Si", "Si", "Si", "Si", "Pd", "Pd", "Pd", "Pd", "Pd", "Pd", "Na", "Na", "Na", "Na", "Na", "Na", "Na", "Na", "Na", "Na", "Na", "Na", "Na", "Na", "Na", "Na", "Na", "Na", "Na", "Na", "Na", "Na", "Na", "Na", "Na", "Na", "Na", "Na", "Na", "Na", "Na", "Na", "Na", "Na", "Na", "Na", "Na", "Na", "Na", "Na"], "positions_angstrom": [[-10.584, -0.358, 5.5], [-13.428, -6.158, 5.5], [-3.247, -0.358, 5.5], [-15.764, -4.524, 5.825], [-5.583, 1.277, 5.825], [-8.427, -4.524, 5.825], [-11.185, -4.386, 6.166], [-14.029, -10.186, 6.166], [-8.341, 1.415, 6.166], [-9.874, -2.426, 6.376], [-12.718, -8.227, 6.376], [-7.03, 3.374, 6.376], [-12.352, -1.913, 6.878], [-15.196, -7.713, 6.878], [-5.015, -1.913, 6.878], [-13.469, -4.127, 6.707], [-3.288, 1.673, 6.707], [-6.132, -4.127, 6.707], [-9.772, -5.986, 7.255], [-17.109, -5.986, 7.255], [-6.928, -0.186, 7.255], [-10.565, -8.22, 7.457], [-4.877, 3.381, 7.457], [-7.721, -2.42, 7.457], [-9.458, -0.333, 8.05], [-12.302, -6.134, 8.05], [-2.121, -0.333, 8.05], [-15.016, -5.309, 8.306], [-4.834, 0.491, 8.306], [-7.678, -5.309, 8.306], [-10.018, -3.676, 8.591], [-12.862, -9.477, 8.591], [-7.174, 2.124, 8.591], [-12.799, -3.565, 9.062], [-2.618, 2.236, 9.062], [-5.462, -3.565, 9.062], [-11.46, -1.576, 9.264], [-14.304, -7.376, 9.264], [-4.123, -1.576, 9.264], [-9.56, -6.876, 9.71], [-3.892, 4.731, 9.712], [-6.712, -1.086, 9.742], [-10.66, -9.141, 9.737], [-4.983, 2.476, 9.744], [-7.794, -3.334, 9.763], [-11.47, -5.188, 10.263], [-1.31, 0.6, 10.299], [-8.63, 0.597, 10.284], [-9.432, -1.682, 10.554], [-12.274, -7.482, 10.54], [-2.121, -1.687, 10.601], [-14.07, -5.358, 10.901], [-3.886, 0.474, 10.886], [-6.695, -5.331, 10.95], [-12.217, -10.307, 11.209], [-6.536, 1.3, 11.237], [-9.362, -4.498, 11.188], [-11.663, -3.087, 11.771], [-14.504, -8.885, 11.749], [-4.39, -3.216, 11.817], [-9.885, -8.514, 12.001], [-4.196, 3.077, 12.012], [-7.089, -2.711, 12.092], [-8.558, -6.564, 12.21], [-15.9, -6.577, 12.244], [-5.726, -0.781, 12.164], [-8.343, -0.286, 12.826], [-11.143, -6.065, 12.716], [-0.908, -0.281, 12.822], [-9.412, -2.626, 12.888], [-12.161, -8.411, 12.862], [-6.454, 3.119, 12.94], [-13.132, -4.56, 13.062], [-2.881, 1.234, 13.061], [-5.847, -4.566, 13.2], [-11.017, -0.998, 13.496], [-13.784, -6.798, 13.393], [-3.577, -1.032, 13.247], [-15.531, -4.611, 13.695], [-5.281, 1.13, 13.729], [-8.314, -4.614, 13.73], [-9.108, -1.821, 15.732], [-11.496, 0.595, 16.122], [-13.995, -1.942, 14.895], [-11.002, -4.352, 15.105], [-18.011, -3.797, 15.096], [-14.332, -5.84, 16.033], [-17.03, -7.848, 14.934], [-20.481, -5.902, 15.817], [-20.904, -9.871, 15.132], [-19.046, -13.352, 14.91], [-8.823, 0.05, 18.784], [-6.486, -2.749, 18.691], [-12.136, -1.682, 18.643], [-9.713, -4.388, 18.647], [-15.835, -2.477, 18.307], [-13.324, -5.215, 19.032], [-17.211, -6.202, 18.564], [-14.995, -9.119, 18.634], [-20.558, -7.671, 18.783], [-18.423, -10.51, 18.068], [-9.418, -2.061, 21.634], [-11.664, 0.839, 21.634], [-12.921, -3.221, 21.634], [-10.675, -6.121, 21.634], [-16.425, -4.381, 21.634], [-14.178, -7.282, 21.634], [-17.682, -8.442, 21.634], [-19.929, -5.541, 21.634], [-21.186, -9.602, 21.634], [-18.939, -12.502, 21.634], [-8.789, -0.031, 24.61], [-6.542, -2.931, 24.61], [-12.293, -1.191, 24.61], [-10.046, -4.091, 24.61], [-15.796, -2.351, 24.61], [-13.55, -5.251, 24.61], [-17.054, -6.411, 24.61], [-14.807, -9.312, 24.61], [-20.557, -7.572, 24.61], [-18.311, -10.472, 24.61]]}, "structure_relaxed_by_DFT": {"cell_angstrom": [[-4.493, 5.801, 0.0], [-13.025, -11.601, 0.0], [0.0, 0.0, 30.11]], "elements": ["Pd", "Pd", "Pd", "Pd", "Pd", "Pd", "Pd", "Pd", "Pd", "Si", "Si", "Si", "Pd", "Pd", "Pd", "Si", "Si", "Si", "Si", "Si", "Si", "Pd", "Pd", "Pd", "Pd", "Pd", "Pd", "Pd", "Pd", "Pd", "Pd", "Pd", "Pd", "Pd", "Pd", "Pd", "Si", "Si", "Si", "Pd", "Pd", "Pd", "Si", "Si", "Si", "Si", "Si", "Si", "Pd", "Pd", "Pd", "Pd", "Pd", "Pd", "Pd", "Pd", "Pd", "Pd", "Pd", "Pd", "Pd", "Pd", "Pd", "Si", "Si", "Si", "Pd", "Pd", "Pd", "Si", "Si", "Si", "Si", "Si", "Si", "Pd", "Pd", "Pd", "Pd", "Pd", "Pd", "Na", "Na", "Na", "Na", "Na", "Na", "Na", "Na", "Na", "Na", "Na", "Na", "Na", "Na", "Na", "Na", "Na", "Na", "Na", "Na", "Na", "Na", "Na", "Na", "Na", "Na", "Na", "Na", "Na", "Na", "Na", "Na", "Na", "Na", "Na", "Na", "Na", "Na", "Na", "Na"], "positions_angstrom": [[-10.584, -0.358, 5.5], [-13.428, -6.158, 5.5], [-3.247, -0.358, 5.5], [-15.764, -4.524, 5.825], [-5.583, 1.277, 5.825], [-8.427, -4.524, 5.825], [-11.185, -4.386, 6.166], [-14.029, -10.186, 6.166], [-8.341, 1.415, 6.166], [-9.874, -2.426, 6.376], [-12.718, -8.227, 6.376], [-7.03, 3.374, 6.376], [-12.352, -1.913, 6.878], [-15.196, -7.713, 6.878], [-5.015, -1.913, 6.878], [-13.469, -4.127, 6.707], [-3.288, 1.673, 6.707], [-6.132, -4.127, 6.707], [-9.772, -5.986, 7.255], [-17.109, -5.986, 7.255], [-6.928, -0.186, 7.255], [-10.565, -8.22, 7.457], [-4.877, 3.381, 7.457], [-7.721, -2.42, 7.457], [-9.458, -0.333, 8.05], [-12.302, -6.134, 8.05], [-2.121, -0.333, 8.05], [-15.016, -5.309, 8.306], [-4.834, 0.491, 8.306], [-7.678, -5.309, 8.306], [-10.018, -3.676, 8.591], [-12.862, -9.477, 8.591], [-7.174, 2.124, 8.591], [-12.799, -3.565, 9.062], [-2.618, 2.236, 9.062], [-5.462, -3.565, 9.062], [-11.46, -1.576, 9.264], [-14.304, -7.376, 9.264], [-4.123, -1.576, 9.264], [-9.535, -6.881, 9.713], [-3.874, 4.726, 9.708], [-6.692, -1.09, 9.738], [-10.641, -9.143, 9.725], [-4.976, 2.482, 9.727], [-7.783, -3.335, 9.747], [-11.44, -5.191, 10.224], [-1.28, 0.602, 10.266], [-8.604, 0.596, 10.254], [-9.424, -1.685, 10.509], [-12.254, -7.485, 10.488], [-2.11, -1.681, 10.568], [-14.032, -5.359, 10.894], [-3.859, 0.474, 10.862], [-6.677, -5.34, 10.938], [-12.191, -10.304, 11.171], [-6.514, 1.3, 11.211], [-9.346, -4.493, 11.164], [-11.67, -3.101, 11.763], [-14.483, -8.87, 11.724], [-4.386, -3.23, 11.814], [-9.902, -8.501, 11.992], [-4.195, 3.083, 11.988], [-7.102, -2.697, 12.054], [-8.566, -6.551, 12.198], [-15.891, -6.571, 12.22], [-5.7, -0.788, 12.119], [-8.415, -0.244, 12.72], [-11.209, -6.012, 12.633], [-0.935, -0.236, 12.748], [-9.431, -2.589, 12.834], [-12.184, -8.366, 12.808], [-6.45, 3.143, 12.89], [-13.186, -4.541, 13.064], [-2.897, 1.247, 13.015], [-5.885, -4.56, 13.163], [-11.052, -0.988, 13.498], [-13.817, -6.784, 13.416], [-3.581, -1.021, 13.229], [-15.588, -4.588, 13.66], [-5.287, 1.147, 13.686], [-8.332, -4.578, 13.694], [-9.094, -1.794, 15.688], [-11.513, 0.606, 16.092], [-14.033, -1.865, 14.852], [-11.004, -4.291, 15.047], [-18.044, -3.747, 15.072], [-14.325, -5.693, 16.007], [-17.024, -7.77, 14.89], [-20.493, -5.909, 15.791], [-20.917, -9.87, 15.066], [-19.061, -13.334, 14.853], [-8.859, 0.094, 18.757], [-6.496, -2.705, 18.631], [-12.143, -1.711, 18.59], [-9.732, -4.392, 18.588], [-15.821, -2.471, 18.324], [-13.318, -5.254, 19.034], [-17.194, -6.18, 18.509], [-15.015, -9.113, 18.61], [-20.56, -7.657, 18.782], [-18.446, -10.479, 18.01], [-9.417, -2.063, 21.617], [-11.663, 0.838, 21.617], [-12.92, -3.223, 21.617], [-10.674, -6.123, 21.617], [-16.424, -4.383, 21.617], [-14.178, -7.283, 21.617], [-17.681, -8.443, 21.617], [-19.928, -5.543, 21.617], [-21.185, -9.603, 21.617], [-18.938, -12.504, 21.617], [-8.788, -0.032, 24.593], [-6.542, -2.933, 24.593], [-12.292, -1.192, 24.593], [-10.045, -4.093, 24.593], [-15.796, -2.353, 24.593], [-13.549, -5.253, 24.593], [-17.053, -6.413, 24.593], [-14.806, -9.313, 24.593], [-20.556, -7.573, 24.593], [-18.31, -10.473, 24.593]]}, "work_of_adhesion_is_capped": "The calculated work to part is larger than the metal's own work of cohesion, so the work of adhesion is the latter. The work to part is the interface's, and a margin of under about 0.1 J/m² doesn't settle which would break first.", "notes_on_the_results": {"warnings": ["The first layer's atoms have moved sideways against one another by 1.1 Å in rms, so that layer has turned or rearranged under the rest of the film, and the results are for that structure. In PET-MAD this placing takes 1.35 J/m² to part, against a median of 1.36 for all 16."]}, "run_times": ["search of a film's placings with PET-MAD (121 atoms): 98 s on 16 vCPUs (AMD EPYC).", "r²SCAN+rVV10 relaxation of a slab, 5 runs (40 to 121 atoms): 20 to 648 s each on 16 vCPUs (AMD EPYC, Intel Xeon)."]}